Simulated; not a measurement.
{"formula": "EuGdAuTe3", "space_group": "P2_1/m", "property": "electric field gradients and quadrupole couplings", "method": {"name": "r²SCAN+rVV10", "program": "dft", "known_error": "These runs use the DFT code's usual PAW data, as the ground state did."}, "notes": ["The gradients are for atoms at rest. Vzz is the tensor's principal value of largest size. A coupling is the size of eQVzz/h, for the isotope's tabulated quadrupole moment Q (Stone, IAEA, INDC(NDS)-0833, 2021). A site's number counts its element's sites in the structure's order.", "Spin–orbit coupling is left out, which can move the gradients at and beside Eu, Gd, Au and Te. In our tests it moved some heavy elements' by next to nothing, and Bi's in Bi₂Se₃ by over half.", "The gradient at Gd is less sure than the known error says: in our tests on three metals, Gd's was 0.4 to 1.6 times the measured one.", "We haven't compared a gradient at Eu with measurement, so the known error doesn't cover it.", "The gradients are those of the magnetic state, whose order, uneven filling of the orbitals or slight distortion can give a site a gradient or an asymmetry that the structure's symmetry forbids. Where it makes a site's atoms differ, the largest is given. An NQR line leaves out the hyperfine field of that order, which would split it.", "The remaining notes are on the crystal's structure and ground state.", "r²SCAN can make the volume of a compound of divalent Eu 5% too small."], "caution": "Some of these results are doubtful; see the notes after them.", "structure": {"cell": {"a": 8.476, "b": 4.328, "c": 10.177, "beta": 103.41}, "sites": [["Eu", "2e", 0.2086, 0.25, 0.2782], ["Gd", "2e", 0.6827, 0.25, 0.1699], ["Au", "2e", 0.0905, 0.25, 0.5872], ["Te", "2e", 0.0689, 0.25, 0.8557], ["Te", "2e", 0.5818, 0.25, 0.852], ["Te", "2e", 0.7195, 0.25, 0.4748]], "relaxed_in": "r²SCAN+rVV10", "starting_structure": "a calculated one from the Open Quantum Materials Database"}, "values": {"sites": {"Eu": {"Vzz_1e21_V_per_m2": -5.6, "asymmetry": 0.78, "isotope": "151Eu", "quadrupole_coupling_size_MHz": 122, "highest_NQR_line_MHz": 33.6}, "Gd": {"Vzz_1e21_V_per_m2": 3.0, "asymmetry": 0.99, "isotope": "155Gd", "quadrupole_coupling_size_MHz": 92.0, "highest_NQR_line_MHz": 52.9}, "Au": {"Vzz_1e21_V_per_m2": 9.24, "asymmetry": 0.56, "Vzz_axis": "towards a neighbouring Te", "isotope": "197Au", "quadrupole_coupling_size_MHz": 122, "highest_NQR_line_MHz": 64.2}, "Te1": {"Vzz_1e21_V_per_m2": 29.3, "asymmetry": 0.13}, "Te2": {"Vzz_1e21_V_per_m2": -2.67, "asymmetry": 0.14}, "Te3": {"Vzz_1e21_V_per_m2": -32.0, "asymmetry": 0.91}}}, "ground_state": {"method": "r²SCAN+rVV10", "program": "dft", "energy_above_hull_meV_per_atom": 5, "magnetic_order": "ferromagnetic", "kind_of_order_is_decided_in_this_method": false}, "notes_on_the_results": {"notes": ["By Löwdin's projections in the DFT code, Au's d orbitals hold 9.75 electrons, and dxy + dx²−y² − (dxz + dyz)/2 − dz² is −0.01, with z along the axis of Vzz. These counts move charge from anions to cations, so they compare only between sites with like neighbours, and to about 0.03 electron. A positive imbalance makes Vzz more positive, but uneven p orbitals, which aren't counted, often outweigh it.", "The gradient at Au is less sure than the known error says. Those of linear gold(I) were 11 to 38% too small, and those of square-planar gold(III) up to 1.9 mm/s off, most of all where the measured one is near zero.", "At Eu, Gd, Te1, Te2 and Te3, a coarser mesh of k-points may change the gradient by up to a quarter, or by 0.04 × 10²¹ V/m² where it is small.", "Where the asymmetry is near 1, Vzz's sign and axis say little.", "The remaining notes are on the crystal's structure and ground state.", "The magnetic order is undecided, since the lowest states are too close to rank with confidence.", "r²SCAN puts europium's filled 4f states too high, which often closes a gap, and then makes its magnetic order unreliable. In that functional the crystal's electrons nearly fill whole bands, so the real one may well be a semiconductor.", "r²SCAN+rVV10 can choose the wrong magnetic order in a metal."]}, "run_times": {"this_property": ["r²SCAN+rVV10 single point with electric field gradients (12 atoms, 540 k-points, spin-polarised): 5.5 min on 16 vCPUs (Intel Xeon).", "r²SCAN+rVV10 single point with electric field gradients on a coarser k-mesh as a check (12 atoms, 240 k-points, spin-polarised): 3.9 min on 16 vCPUs (Intel Xeon).", "r²SCAN+rVV10 single point, with its SCF unconverged (12 atoms, 240 k-points, spin-polarised): 8.7 min on 16 vCPUs (Intel Xeon).", "r²SCAN+rVV10 single point (12 atoms, 240 k-points, spin-polarised): 8.3 min on 32 vCPUs (Intel Xeon).", "Together these used 9.3 vCPU-hours."]}}